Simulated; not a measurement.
{"formula": "TiRu3O8", "space_group": "Immm", "property": "relaxed structure and formation energy", "method": {"name": "r²SCAN", "program": "dft", "known_error": "On oxides and halides in our tests, it missed measured formation enthalpies by 0.07 eV per atom and volumes by 1% on average. Its competing phases and elements may have used any of our builds. Put on one zero, their energies agreed within 0.13 meV per atom in nine of ten, but about one magnetic run in fifty ended in another state."}, "notes": ["A learned potential took the relaxation's first steps, and DFT finished it. No distortion of lower symmetry was looked for, except any that an order of spins or orbitals brings, so the crystal may be unstable against one.", "The hull is built from a list of measured and predicted phases of these elements, in the same method. Most of those were relaxed by a learned potential and then loosely by DFT, which in a few left the potential's cell as it was.", "In our tests the cohesive energies of 22 transition metals missed by 0.4 eV per atom on average, and a compound carries its elements' errors in proportion.", "The states at the Fermi level are averaged over about 0.1 eV.", "A label such as Ru1 counts that element's sites, in the structure's order.", "The formation energy is relative to ω-Ti (lower in r²SCAN than its usual form), hcp Ru and O₂ molecules.", "Our list of phases has no other structure of this formula, so none was compared.", "Without a U, r²SCAN can turn an insulating oxide or halide with moments into a metal.", "The calculation leaves out spin–orbit coupling, which is strong on Ru, and can change or remove the moments, and with them the order and any gap.", "r²SCAN can give a metal moments that are too large, or that the real one lacks, and can choose the wrong order."], "caution": "Some of these results are doubtful; see the notes after them.", "structure": {"cell": {"a": 5.901, "b": 6.562, "c": 6.548}, "sites": [["Ti", "2a", 0, 0, 0], ["Ru", "2b", 0, 0.5, 0.5], ["Ru", "4f", 0.2579, 0.5, 0], ["O", "4g", 0, 0.3082, 0], ["O", "4h", 0, 0.2101, 0.5], ["O", "8m", 0.2402, 0, 0.2002]], "relaxed_in": "r²SCAN", "before_relaxation": {"source": "an ordered model of a disordered alloy, made by putting other elements into a structure from the Materials Project or the Crystallography Open Database and relaxing it with the learned potential PET-OMat", "space_group": "Immm", "cell": {"a": 6.137, "b": 6.456, "c": 6.499}, "sites": [["Ti", "2a", 0, 0, 0], ["Ru", "2b", 0, 0.5, 0.5], ["Ru", "4f", 0.251, 0.5, 0], ["O", "4g", 0, 0.3067, 0], ["O", "4h", 0, 0.198, 0.5], ["O", "8m", 0.2463, 0, 0.1974]]}}, "values": {"formation_energy_eV_per_atom": -1.684, "energy_above_hull_meV_per_atom": 43, "cohesive_energy_eV_per_atom": 5.54, "band_gap_eV": 0.0, "states_at_fermi_level_per_eV_per_atom": 0.21, "unenhanced_sommerfeld_coefficient_mJ_per_K2_per_mol_of_atoms": 0.49, "density_g_per_cm3": 6.28, "volume_Å3_per_atom": 10.56, "magnetic_order": "antiferromagnetic", "kind_of_order_is_decided_in_this_method": false, "net_moment_μB_per_formula_unit": 0.0, "dimensions_of_bonding": 3, "is_polar": false, "nearest_neighbours_Å": {"Ru–O": 1.9, "Ti–O": 1.93}, "neighbours": {"Ti": "6 O (4 at 1.93 and 2 at 2.02 Å) [TiO₆ octahedron, angles 86 to 94°]", "Ru1": "6 O (2 at 1.90 and 4 at 2.02 Å) [RuO₆ octahedron, angles 81 to 99°]", "Ru2": "6 O (2 at 1.96, 2 at 1.98 and 2 at 1.99 Å) [RuO₆ octahedron, angles 79 to 96°]", "O1": "2 Ru at 1.98 Å and 1 Ti at 2.02 Å", "O2": "3 Ru (1 at 1.90 and 2 at 1.99 Å)", "O3": "1 Ti at 1.93 Å and 2 Ru at 1.96 and 2.02 Å"}, "shortest_distances_of_other_pairs_Å": {"Ru–Ru": 2.86, "Ti–Ru": 2.95}, "lowest_mixture_of_other_formulas": [{"formula": "RuO2", "space_group": "P4_2/mnm", "share_of_atoms": 0.75, "formation_energy_eV_per_atom": -1.193, "structure_is_from": "the Materials Project"}, {"formula": "TiO2", "space_group": "I4_1/amd", "share_of_atoms": 0.25, "formation_energy_eV_per_atom": -3.326, "structure_is_from": "the Materials Project"}], "energy_above_that_mixture_meV_per_atom": 43}, "notes_on_the_results": {"notes": ["Through its 6 O, Ti shares edges with 2 Ru, and corners with 8 Ru. Through its 6 O, Ru1 shares edges with 2 Ti, and corners with 8 Ru (Ru–O–Ru 130 to 134°). Through its 6 O, Ru2 shares edges with 2 Ru, and corners with 4 Ti and 4 Ru (Ru–O–Ru 130 to 134°).", "The TiO₂ in the mixture lies 14 meV per atom below its usual form, which is in space group P4_2/mnm (COD 9001681).", "The magnetic order is undecided, since the lowest states are too close to rank with confidence."]}, "run_times": {"relaxation_and_ground_state": ["The learned potential PET-MAD, first guess at the structure, which DFT may not use (12 atoms): 13 s on 4 vCPUs (AMD EPYC).", "r²SCAN single point, 2 runs (12 atoms, spin-polarised): 17 s (72 k-points) and 2.6 min (6×6×6 k-mesh, light settings) on 4 vCPUs (AMD EPYC).", "r²SCAN single point, 4 runs (24 atoms, 108 k-points, spin-polarised, light settings): 8 s to 3.5 min each on 16 vCPUs (AMD EPYC), summing to 6.6 min.", "r²SCAN relaxation, 4 runs (spin-polarised): from 9 s (12 atoms, 288 k-points, 6 steps) to 45 s (24 atoms, 144 k-points, 7 steps) on 16 vCPUs (AMD EPYC), summing to 1.9 min.", "r²SCAN single point, 3 runs (12 atoms, 6×6×6 k-mesh, light settings): from 7 s to 13 s (spin-polarised) on 4 vCPUs (AMD EPYC), summing to 30 s.", "r²SCAN single point, 8 runs (spin-polarised): from 8 s (12 atoms, 9×9×9 k-mesh) to 21 s (24 atoms, 108 k-points, light settings) on 16 vCPUs (AMD EPYC), summing to 1.8 min.", "r²SCAN relaxation (24 atoms, 192 k-points, spin-polarised, 10 steps): 5.3 min on 16 vCPUs (AMD EPYC).", "r²SCAN single point with band energies (24 atoms, 360 k-points, bands at 174 k-points, spin-polarised): 30 s on 16 vCPUs (AMD EPYC).", "Together these used 4.5 vCPU-hours."]}}